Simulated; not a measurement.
{"formula": "Tl2MnCl4", "space_group": "P2_1/m", "property": "magnetocrystalline anisotropy and orbital moments", "method": {"name": "r²SCAN with spin–orbit coupling, in the projected form, by second variation", "program": "dft", "known_error": "On insulators with first-row d³ or high-spin d⁵ ions in our tests, it missed the measured anisotropy by up to 0.35 meV per magnetic atom. On eight of those in the DFT code, second variation missed by up to 0.13 meV, which was half of that crystal's measured value, and gave the wrong sign for one with a tiny anisotropy. r²SCAN has no unique form for spins that can tilt. On 60 random magnets with small cells, in the DFT code but with older PAW data and coarser k-meshes, the spin–orbit part in its multicollinear form, which we trust less, differed from the projected form's by a median of 21%, and had the other sign for 6. In the projected form, second variation came within 10% of self-consistent runs for 56 of the 58 of those that had both."}, "notes": ["These values belong to the calculated collinear order, which may well not be the real one, and another order would have others.", "With so heavy an element, second variation can be a third off a self-consistent result.", "The anisotropy is for 0 K, and includes the dipolar energy. We haven't tested the orbital moments against measurements.", "An element's sites are numbered as they come in the structure.", "The remaining notes are on the crystal's structure and ground state.", "In our tests on five chlorides and bromides, the gap in r²SCAN with a U was up to 1.5 eV too narrow.", "With spin–orbit coupling a gap in r²SCAN+U+rVV10 is usually too narrow, so it needn't be nearer the real one than the gap without.", "r²SCAN+U+rVV10 can choose the wrong magnetic order, or give one to a crystal that really has none."], "caution": "Some of these results are doubtful; see the notes after them.", "structure": {"cell": {"a": 6.719, "b": 6.985, "c": 9.163, "beta": 110.58}, "sites": [["Tl", "2e", 0.1851, 0.25, 0.0301], ["Tl", "2e", 0.3015, 0.25, 0.5826], ["Mn", "2e", 0.7915, 0.25, 0.2181], ["Cl", "2e", 0.5578, 0.25, 0.3554], ["Cl", "2e", 0.6163, 0.25, 0.9444], ["Cl", "4f", -0.0292, 0.4904, 0.7132]], "relaxed_in": "r²SCAN+U+rVV10 (U = 1.7 eV on Mn)", "starting_structure": "a calculated one from the Alexandria database"}, "values": {"anisotropy_constant_MJ_per_m3": 0.014, "anisotropy_energy_meV_per_magnetic_atom": 0.018, "easy_axis": "[1 0 −0.05]", "hard_axis": "[0.56 0 1]", "direction_is_clear_of_the_known_error": false, "orbital_moments_μB": {"spins along [1 0 −0.05]": {"Mn": 0.005}, "spins along b": {"Mn": 0.006}}}, "ground_state": {"method": "r²SCAN+U+rVV10", "program": "dft", "energy_above_hull_meV_per_atom": 57, "magnetic_order": "antiferromagnetic"}, "notes_on_the_results": {"notes": ["In the calculated order, spins are opposed in all of the Mn–Mn pairs at 5.70 Å and in all at 6.05 Å. The real crystal's pattern can be another.", "Spin–orbit coupling is added to the collinear state by second variation. In r²SCAN the spin moments within atomic spheres are Mn ±4.23, Cl1 ±0.05, Cl2 ±0.05, Cl3 ±0.05 μB. This calculation leaves out the U, so its moments and gap differ from the ground state's. Without spin–orbit coupling, and on a rough k-mesh, the gap is about 3.5 eV.", "The easiest direction comes out as [1 0 −0.05]. Spins along b cost 0.0182 meV per magnetic atom more, and along [0.56 0 1], the hardest, 0.0230. The barrier between the first two is K = 0.0145 MJ/m³. K is less than semilocal functionals usually miss by in an insulator, so which direction is easier isn't settled.", "In meV per magnetic atom, the energy along b less that along [1 0 −0.05] is made of +0.0103 from spin–orbit coupling in second variation and +0.0079 from the dipolar fields between the atoms (without a sample's shape). Half the change in each element's spin–orbit energy is Tl +0.0235, Mn +0.0022, Cl −0.0145. That splits what two elements cause together equally between them, and would add up to the first part if second order were exact.", "Orbital moments are means over a site's atoms, projected on orthogonalised (Löwdin) atomic orbitals, in second variation, and positive where parallel to the atom's spin.", "The dipolar part is summed over the spin density of the run without spin–orbit coupling. It leaves out each atom's field on itself, taking an atom to be all the points that lie nearest to it. With touching spheres as the atoms, it would be +0.0049 meV per magnetic atom, in place of +0.0079.", "In its projected form, r²SCAN sees the spin density only along the direction that is being tested, so a tilt of the spins away from that direction has no exchange field.", "The finest k-mesh has 192 points, with a smearing of 0.05 eV. The directions are compared by their free energies at that smearing. The PAW data and the cutoff, of 528 eV, are the defaults of the DFT code."]}, "run_times": {"this_property": ["r²SCAN single point (14 atoms, 24 k-points, spin-polarised): 13 s on 4 vCPUs (Intel Xeon).", "NumPy and SciPy, dipolar sum over the spin density: 10 s on 4 vCPUs (Intel Xeon).", "r²SCAN single point with force-theorem magnetic anisotropy, continued from the converged state, 2 runs (14 atoms, 24 k-points, spin-polarised): 50 s and 1.8 min (192-point k-mesh for the non-self-consistent bands) on 4 vCPUs (Intel Xeon).", "Together these used 12 vCPU-minutes."]}}